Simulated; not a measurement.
{"formula": "Ti8Si2Sb", "space_group": "C2/m", "property": "orbital make-up of the electronic states", "method": {"name": "r²SCAN, with Löwdin's projections of the states", "program": "our DFT code", "known_error": "In our tests on 61 crystals, our DFT code and VASP agreed within 0.05 eV on a centre and 1 point on a share nine times in ten, but another choice of orbitals often changes a share by 10 to 60% of itself, and typically moves a centre by 0.1 eV, or by 0.3 for an early metal's d and 0.7 for a metal's p."}, "notes": ["Our DFT code projects the states on free atoms' orbitals, made orthogonal by Löwdin's method, and our own script averages over energy, so counts and shares are approximate.", "A shell's centre is the mean energy of the middle 80% of its filled states, over all its element's atoms, and its marks are the means around their 10% and 90% points. Its count includes its share of the bonds, so a formally empty shell has one too.", "Energies are from the Fermi level, and states are counted down to −17 eV. A shell may have gaps between its marks, so its centre is a mean and needn't be a level. Weight in a distant band can pull a mark far out, and the centre too.", "Densities of states are of both spins, and are converged to about 5%, except beside narrow peaks and in dips. Those at the Fermi level are averaged over about 0.1 eV, so beside a steep edge they take in its tail.", "The rest of the states lies in shells that aren't named, such as most elements' outer s, or in no orbital, as between the atoms. Most metals' empty p shells aren't projected on, so their neighbours' counts and shares take in part of that weight.", "These states are calculated without spin–orbit coupling, which would split Sb 5p.", "The remaining notes are on the crystal's structure and ground state.", "r²SCAN can give a metal moments that are too large, or that the real one lacks, and can choose the wrong order."], "caution": "The crystal's structure or ground state is in some doubt; see the notes after the results.", "values": {"filled_shells": {"Ti 3d": {"electrons_per_atom": 3.0, "centre_eV": -1.52, "lower_mark_eV": -4.0, "upper_mark_eV": -0.4}, "Si 3p": {"electrons_per_atom": 3.2, "centre_eV": -3.2, "lower_mark_eV": -4.8, "upper_mark_eV": -1.6}, "Sb 5s": {"electrons_per_atom": 1.5, "centre_eV": -10.66, "lower_mark_eV": -11.1, "upper_mark_eV": -8.2}, "Sb 5p": {"electrons_per_atom": 3.8, "centre_eV": -4.05, "lower_mark_eV": -5.3, "upper_mark_eV": -2.2}}, "states_at_the_fermi_level_per_eV_per_atom": 0.62, "mean_states_per_eV_per_atom_in_ranges_from_the_fermi_level": {"−1.5 to 0 eV": 1.03, "−0.3 to 0 eV": 0.63, "0 to 0.3 eV": 0.87, "0 to 1.5 eV": 0.96}, "shares_at_the_fermi_level_percent": {"Ti 3d": 89, "Si 3p": 2, "Sb 5p": 1, "the rest": 8}, "states_at_the_fermi_level_per_eV_per_atom_of_its_element": {"Ti 3d": 0.75, "Si 3p": 0.076, "Sb 5s": 0.005, "Sb 5p": 0.073}}, "structure": {"cell": {"a": 14.717, "b": 4.039, "c": 6.981, "beta": 117.69}, "sites": [["Ti", "4i", 0.0895, 0, 0.4611], ["Ti", "4i", 0.1779, 0, 0.9097], ["Ti", "4i", 0.321, 0, 0.722], ["Ti", "4i", 0.4604, 0, 0.2487], ["Si", "4i", 0.3019, 0, 0.3286], ["Sb", "2a", 0, 0, 0]], "relaxed_in": "r²SCAN", "starting_structure": "a calculated one from the Alexandria database"}, "ground_state": {"method": "r²SCAN", "program": "our DFT code", "energy_above_hull_meV_per_atom": 81, "magnetic_order": "antiferromagnetic", "kind_of_order_is_decided_in_this_method": false}, "notes_on_the_results": {"notes": ["Within 1.5 eV of the Fermi level the density of states, per eV and atom and averaged over about 0.1 eV, is highest (1.39) at −1.35 eV. It stays above half of that from −1.73 to −0.18 eV, which reaches beyond those 1.5 eV. Within 1.5 eV of the Fermi level it is lowest (0.54) at −0.10 eV.", "The remaining notes are on the crystal's structure and ground state.", "The magnetic order is undecided, since the lowest states are too close to rank with confidence."]}, "run_times": {"this_property": ["Our DFT code, r²SCAN single point with density of states (22 atoms, 9×9×9 k-mesh, 17×17×17 k-mesh for the density of states, spin-polarised): 13 min on 16 vCPUs (Intel Xeon)."]}}